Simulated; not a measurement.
{"formula": "InN", "space_group": "P6_3mc", "property": "the optical frequencies, with the atoms that move in each", "method": {"name": "lattice dynamics at Γ, starting from the crystal as relaxed in PBE+D3", "program": "our DFT code", "run_in": "PBE+D3", "as_run": ["Our DFT code calculated the vibrations at Γ by perturbation theory in PBE+D3, for the relaxed crystal."], "in_general": "The harmonic frequencies at the zone centre of the primitive cell are calculated in the ground state's own method and magnetic order, for a metal or an insulator. They leave out the longitudinal shift, anharmonicity and the rest of the zone, so they can't show that a crystal is stable. Against 15 or more crystals' measurements, r²SCAN's and HSE06's highest frequency was typically 2 or 3% off, more if soft. Our DFT code gives the force constants, or VASP the forces on displaced atoms, from which our own scripts take them. The scripts impose the crystal's symmetry and the acoustic sum rule, and find the modes."}, "notes": ["Our DFT code calculated the vibrations at Γ by perturbation theory in PBE+D3, for the relaxed crystal."], "structure": {"cell": {"a": 3.555, "c": 5.746}, "sites": [["In", "2b", "1/3", "2/3", 0], ["N", "2b", "1/3", "2/3", 0.3787]], "relaxed_in": "PBE+D3", "starting_structure": "a measured one from the Crystallography Open Database"}, "values": {"lowest_optical_vibration_at_Γ_in_cm⁻¹": 82, "highest_vibration_at_Γ_without_the_longitudinal_shift_in_cm⁻¹": 555}, "notes_on_the_results": {"notes": ["Optical vibrations at Γ in cm⁻¹, each with the element that has the largest share of its kinetic energy: 82 (×2, 92% In), 218 (99% In), 433 (89% N), 458 (×2, 89% N), 472 (×2, 92% N), 555 (99% N).", "Each element's frequency in cm⁻¹, if one of its atoms moved in every primitive cell, all in step, with the other atoms held, as a root mean square over sites and directions: In 166 and N 458. That leaves out the forces between an atom and its own copies, the nearest 3.6 Å away, so an atom that moved alone could be far faster. The root mean square of all the frequencies at Γ, with the three acoustic ones as zero, is 344 cm⁻¹."]}, "run_times": {"this_calculation": ["Our DFT code, PBE+D3 DFPT Γ-point phonons with their ground state (4 atoms, 4,332 k-points): 41 s on 16 vCPUs (Intel Xeon)."]}}